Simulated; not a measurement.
{"formula": "MgGa2SiAs4", "space_group": "I-42m", "property": "second-order optical susceptibility", "method": {"name": "r²SCAN perturbation theory to third order, for the electrons at low frequency with the ions held", "program": "The DFT code, with our own scripts for the figures over directions", "known_error": "In our tests on CdTe, ZnGeP₂, GaAs and ZnO, whose gaps in r²SCAN are under 1.5 eV, the largest entries were 1.2, 1.2, 1.35 and 3.2 times those measured with infrared light (ZnO's by Zu et al., arXiv:2304.14532), and a smaller entry was far rougher."}, "notes": ["The response has local fields but no excitons, and keeps r²SCAN's own gap, which is about 1.2 eV on its k-mesh, though a mesh can miss the band edges.", "d is half of χ⁽²⁾, in Voigt's notation with x, y and z along a, b and c. Symmetry, and Kleinman's at low frequency, gives the entries that aren't listed, and all change sign in the inverted crystal.", "A powder's d is Kurtz and Perry's root mean square over orientations, which ignores phase matching. The largest d is a size, without its sign.", "A direction in square brackets is a lattice vector's.", "The remaining notes are on the crystal's structure and ground state.", "The gap in r²SCAN is typically 20 to 30% too narrow, by our tests."], "values": {"powder_d_pm_per_V": 81.1, "largest_d_with_pump_and_harmonic_polarised_alike_pm_per_V": 111, "light_polarised_for_that_d": "along [221]", "d_pm_per_V": {"d14": -95.9}, "refractive_indices_for_light_polarised": {"across c": 3.195, "along c": 3.248}, "miller_ratio_pm_per_V": 0.1}, "structure": {"cell": {"a": 5.769, "c": 11.111}, "sites": [["Mg", "2a", 0, 0, 0], ["Ga", "4d", 0, 0.5, 0.25], ["Si", "2b", 0, 0, 0.5], ["As", "8i", 0.2341, 0.2341, 0.3751]], "relaxed_in": "r²SCAN", "starting_structure": "a calculated one from the Alexandria database"}, "ground_state": {"method": "r²SCAN", "program": "dft", "energy_above_hull_meV_per_atom": 14, "magnetic_order": "none"}, "notes_on_the_results": {"notes": ["Miller's ratio is the powder's d over the cube of the mean linear susceptibility. The run bounds its own numerical error at 0.08 pm/V in an entry of d."]}, "run_times": {"this_property": ["r²SCAN DFPT Raman tensors and χ⁽²⁾ with their ground state (8 atoms, 4×4×4 k-mesh, 9×9×9 k-mesh for the density and further k-points of its own for the field's response): 12 min on 16 vCPUs (AMD EPYC)."]}}